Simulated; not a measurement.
{"formula": "Pd3Se2S", "space_group": "P4_2/mbc", "property": "band gap", "method": {"name": "HSE06, without phonons or spin–orbit coupling, but for the values that name the coupling", "program": "dft", "known_error": "In our tests on nine compounds of Pd, Pt or Ir without moments, none an oxide, fluoride or chloride, HSE06 missed the measured gap by 0.3 eV on average, either way."}, "notes": ["HSE06's band edges were sought on its k-mesh, at points where the ground state's bands lie at or near their edges, and where its own levels pointed to a narrower gap. So a place that symmetry doesn't fix is usually taken from those bands, and is only rough.", "Coordinates of k are in the reciprocal axes of the conventional cell."], "structure": {"cell": {"a": 11.483, "c": 6.978}, "sites": [["Pd", "8g", 0.1087, 0.6087, 0.25], ["Pd", "8h", 0.0442, 0.1312, 0], ["Pd", "8h", 0.2223, 0.3605, 0], ["Se", "16i", 0.114, 0.8221, 0.2231], ["S", "8g", 0.4051, 0.9051, 0.25]], "relaxed_in": "r²SCAN", "starting_structure": "a calculated one from the Materials Project"}, "values": {"band_gap_eV": 1.11, "gap_type": "indirect", "valence_top_at": "Z", "conduction_bottom_at": "near k = (0.01, 0.01, 0.35)", "least_direct_gap_eV": 1.17, "least_direct_gap_at": "near k = (0.03, 0.03, 0.39)", "band_gap_with_spin_orbit_eV": 1.1}, "ground_state": {"method": "r²SCAN", "program": "dft", "energy_above_hull_meV_per_atom": 0, "band_gap_eV": 0.49, "magnetic_order": "none"}, "notes_on_the_results": {"notes": ["At their nearest, the two edges' k-points lie 0.14 Å⁻¹ apart.", "The gap with spin–orbit coupling is HSE06's, less the 0.01 eV that the coupling takes from the gap in r²SCAN on this structure."]}, "run_times": {"this_property": ["HSE06 single point with band energies (48 atoms, 4 k-points, bands at 9 k-points): 2.0 min on 32 vCPUs (Intel Xeon).", "r²SCAN+SOC single point with band energies (48 atoms, 16 k-points, with a search for the band edges over many further k-points): 3.9 min on 16 vCPUs (Intel Xeon).", "Together these used 2.1 vCPU-hours.", "Of these, the runs added for a study of the band edges with spin–orbit coupling (methods run: r²SCAN+SOC) used 62 vCPU-minutes.", "A calculation may also rest on runs that weren't added for it."]}}